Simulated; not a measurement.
{"material": "CdPSe₃ on In₂Se₃-oct", "family": "stacked monolayers of unlike semiconductors", "design": {"first": "In2Se3-oct", "second": "CdPSe3"}, "what": "The band offsets of one monolayer on another. The barrier for an electron is the second sheet's conduction edge less the first's, and for a hole the first's valence edge less the second's. Where a sheet's two faces are of different elements, the one named last faces the other sheet. A polar sheet's free structure may be given either way up. No sheet's stability was tested. Structures are Cartesian, in Å.", "method": "Each free sheet is relaxed in r²SCAN+rVV10 within its structure type, after a rough relaxation in PBEsol. Its band edges against the vacuum are HSE06's, with r²SCAN's shift by spin–orbit coupling. A slightly strained common cell, relaxed in r²SCAN+rVV10, adds the dipole that joining makes. It stands for a twisted or incommensurate stack, on which the spacing and binding depend. The sheets' mixing of states and screening of each other are left out, as are excitons, and an alloy is one ordered cell. All is in VASP, without spin polarisation.", "check_against_measurements": {"summary": "No barrier for electrons was scored against a measurement in this family. Five between dichalcogenides of Mo, W or Pt were missed by 0.07 eV on average (Baranowski 2017, Li 2021, Catanzaro 2023, Zhao 2024, Zhang 2025). The one that was found for another sheet, from MoS₂ into BN, is converted from two measurements for holes that disagree (Xing 2020, Huberich 2026), and the calculation is 1.3 eV under their mean. The barrier for holes failed its check, mostly through doubtful measurements that it missed by up to 2.8 eV, as from WSe₂ into SnS₂ (Zribi 2019). It was 0.4 to 0.5 eV too small into BN from three dichalcogenides (Ulstrup 2019, Sushko 2020, Magorrian 2022), and 0.4 too large from MoSe₂ into PbI₂ (Xiao 2020). From WS₂ into GaS it is 0.97 eV, against 0.58 for stoichiometric GaS and 0.92 for a sulphur-poor film (Lu 2021). The least change below is a guess from those misses. No binding energy was checked.", "properties": {"barrier for electrons": {"bar": "unchecked", "least_change_taken_as_resolved": "0.6 eV"}}, "failed": {"barrier for holes": "an error in a change of 1.12 eV, against a bar of 0.35 and 1.07 for predicting no change, mostly through three doubtful measurements among nine"}}, "first": {"name": "In2Se3-oct", "formula": "In2Se3", "structure_type": "the polar α form, whose octahedral In is nearer the other sheet for oct, and whose tetrahedral In for tet", "edges_against_the_facing_vacuum_eV": {"r2SCAN": {"valence": -6.705, "conduction": -5.499}, "HSE06": {"valence": -6.989, "conduction": -5.432}, "HSE06_with_spin_orbit_shift": {"valence": -6.934, "conduction": -5.43}}, "edges_in_this_cell's_zone": ["Γ", "Γ"], "gap_eV": 1.504, "least_direct_gap_eV": 1.504, "vacuum_rise_from_far_to_facing_side_eV": 1.433, "before_relaxing": {"symbols": ["Se", "In", "Se", "In", "Se"], "cell": [[4.0348, 0.0, 0.0], [-2.0174, 3.494239, 0.0], [0.0, 0.0, 20.217328]], "positions": [[0.0, 0.0, 7.0], [0.0, 2.329493, 8.199109], [0.0, 2.329493, 10.819109], [2.0174, 1.164746, 12.018218], [0.0, 0.0, 13.217328]]}, "relaxed": {"symbols": ["Se", "In", "Se", "In", "Se"], "cell": [[4.032916, 0.0, 0.0], [-2.016458, 3.492607, 0.0], [0.0, 0.0, 20.744168]], "positions": [[0.0, 0.0, 7.0], [-0.0, 2.328405, 8.237844], [-0.0, 2.328405, 10.748834], [2.016458, 1.164202, 12.42927], [0.0, 0.0, 13.744168]]}}, "second": {"name": "CdPSe3", "formula": "CdPSe3", "structure_type": "a honeycomb of cations around pairs of P, like FePS₃", "edges_against_the_facing_vacuum_eV": {"r2SCAN": {"valence": -5.884, "conduction": -4.01}, "HSE06": {"valence": -6.225, "conduction": -3.851}, "HSE06_with_spin_orbit_shift": {"valence": -6.217, "conduction": -3.848}}, "edges_in_this_cell's_zone": ["K", "Γ"], "gap_eV": 2.368, "least_direct_gap_eV": 2.608, "vacuum_rise_from_far_to_facing_side_eV": 0.0, "before_relaxing": {"symbols": ["Cd", "Cd", "Se", "Se", "Se", "Se", "Se", "Se", "P", "P"], "cell": [[6.65399, 0.0, 0.0], [-3.326995, 5.762524, 0.0], [0.0, 0.0, 17.541777]], "positions": [[0.0, 0.0, 8.876897], [3.326995, 1.920841, 8.66488], [-1.003358, 1.968342, 7.0], [1.120682, 2.036079, 10.541777], [-1.120682, 5.647286, 7.0], [-2.124039, 3.773946, 10.541777], [1.003358, 5.715023, 10.541777], [2.124039, 3.90942, 7.0], [0.0, 3.841683, 7.637101], [0.0, 3.841683, 9.904676]]}, "relaxed": {"symbols": ["Cd", "Cd", "Se", "Se", "Se", "Se", "Se", "Se", "P", "P"], "cell": [[6.523914, 1e-06, 0.0], [-3.261958, 5.649875, 0.0], [0.0, 0.0, 17.546954]], "positions": [[0.0, 0.0, 8.832811], [3.261957, 1.883292, 8.714143], [-1.013118, 1.935481, 7.0], [1.079222, 1.973647, 10.546954], [-1.079223, 5.559521, 7.0], [-2.09234, 3.728418, 10.546954], [1.013117, 5.597686, 10.546954], [2.09234, 3.804749, 7.0], [-0.0, 3.766584, 7.644017], [-0.0, 3.766584, 9.902937]]}}, "alignment": "type II, with electrons in In₂Se₃-oct and holes in CdPSe₃, 0.88 eV apart", "barriers_from_first_into_second_eV": {"electron": 1.492, "hole": -0.627}, "stack": {"principal_strains": [[-0.009, -0.009], [0.0093, 0.0093]], "spacing_A": 3.522, "rigid_binding_meV_per_A2": 12.33, "rise_of_second_sheet_by_the_dipole_eV": -0.09, "before_relaxing": {"symbols": ["Se", "In", "Se", "In", "Se", "Se", "In", "Se", "In", "Se", "Se", "In", "Se", "In", "Se", "Se", "In", "Se", "In", "Se", "Se", "In", "Se", "In", "Se", "Se", "In", "Se", "In", "Se", "Se", "In", "Se", "In", "Se", "Se", "In", "Se", "In", "Se", "Se", "In", "Se", "In", "Se", "Se", "In", "Se", "In", "Se", "Se", "In", "Se", "In", "Se", "Se", "In", "Se", "In", "Se", "Se", "In", "Se", "In", "Se", "Se", "In", "Se", "In", "Se", "Se", "In", "Se", "In", "Se", "Se", "In", "Se", "In", "Se", "Se", "In", "Se", "In", "Se", "Se", "In", "Se", "In", "Se", "Se", "In", "Se", "In", "Se", "Cd", "Cd", "Se", "Se", "Se", "Se", "Se", "Se", "P", "P", "Cd", "Cd", "Se", "Se", "Se", "Se", "Se", "Se", "P", "P", "Cd", "Cd", "Se", "Se", "Se", "Se", "Se", "Se", "P", "P", "Cd", "Cd", "Se", "Se", "Se", "Se", "Se", "Se", "P", "P", "Cd", "Cd", "Se", "Se", "Se", "Se", "Se", "Se", "P", "P", "Cd", "Cd", "Se", "Se", "Se", "Se", "Se", "Se", "P", "P", "Cd", "Cd", "Se", "Se", "Se", "Se", "Se", "Se", "P", "P"], "cell": [[17.420589, 0.0, 0.0], [8.710295, 15.086675, 0.0], [0.0, 0.0, 27.567122]], "positions": [[17.879026, 3.970178, 7.0], [15.586843, 4.234856, 8.237844], [15.586843, 4.234856, 10.748834], [16.962153, 6.087606, 12.42927], [17.879026, 3.970178, 13.744168], [14.211534, 2.382107, 7.0], [11.91935, 2.646785, 8.237844], [11.91935, 2.646785, 10.748834], [13.294661, 4.499535, 12.42927], [14.211534, 2.382107, 13.744168], [10.544041, 0.794036, 7.0], [8.251858, 1.058714, 8.237844], [8.251858, 1.058714, 10.748834], [9.627168, 2.911464, 12.42927], [10.544041, 0.794036, 13.744168], [22.004955, 9.528426, 7.0], [19.712772, 9.793105, 8.237844], [19.712772, 9.793105, 10.748834], [21.088083, 11.645854, 12.42927], [22.004955, 9.528426, 13.744168], [18.337463, 7.940355, 7.0], [16.04528, 8.205034, 8.237844], [16.04528, 8.205034, 10.748834], [17.42059, 10.057783, 12.42927], [18.337463, 7.940355, 13.744168], [14.66997, 6.352284, 7.0], [12.377787, 6.616963, 8.237844], [12.377787, 6.616963, 10.748834], [13.753097, 8.469712, 12.42927], [14.66997, 6.352284, 13.744168], [11.002478, 4.764213, 7.0], [8.710295, 5.028892, 8.237844], [8.710295, 5.028892, 10.748834], [10.085605, 6.881641, 12.42927], [11.002478, 4.764213, 13.744168], [7.334985, 3.176142, 7.0], [5.042802, 3.440821, 8.237844], [5.042802, 3.440821, 10.748834], [6.418112, 5.29357, 12.42927], [7.334985, 3.176142, 13.744168], [3.667493, 1.588071, 7.0], [1.375309, 1.85275, 8.237844], [1.375309, 1.85275, 10.748834], [2.75062, 3.705499, 12.42927], [3.667493, 1.588071, 13.744168], [0.0, 0.0, 7.0], [15.128406, 0.264679, 8.237844], [15.128406, 0.264679, 10.748834], [16.503717, 2.117428, 12.42927], [0.0, 0.0, 13.744168], [22.463392, 13.498604, 7.0], [20.171209, 13.763282, 8.237844], [20.171209, 13.763282, 10.748834], [12.836224, 0.529357, 12.42927], [22.463392, 13.498604, 13.744168], [18.795899, 11.910533, 7.0], [16.503716, 12.175211, 8.237844], [16.503716, 12.175211, 10.748834], [17.879027, 14.027961, 12.42927], [18.795899, 11.910533, 13.744168], [15.128407, 10.322462, 7.0], [12.836224, 10.58714, 8.237844], [12.836224, 10.58714, 10.748834], [14.211534, 12.43989, 12.42927], [15.128407, 10.322462, 13.744168], [11.460914, 8.734391, 7.0], [9.168731, 8.999069, 8.237844], [9.168731, 8.999069, 10.748834], [10.544042, 10.851819, 12.42927], [11.460914, 8.734391, 13.744168], [7.793422, 7.14632, 7.0], [5.501239, 7.410998, 8.237844], [5.501239, 7.410998, 10.748834], [6.876549, 9.263748, 12.42927], [7.793422, 7.14632, 13.744168], [4.125929, 5.558249, 7.0], [19.254335, 5.822927, 8.237844], [19.254335, 5.822927, 10.748834], [20.629646, 7.675677, 12.42927], [4.125929, 5.558249, 13.744168], [15.586844, 14.292639, 7.0], [13.29466, 14.557318, 8.237844], [13.29466, 14.557318, 10.748834], [5.959676, 1.323392, 12.42927], [15.586844, 14.292639, 13.744168], [11.919351, 12.704568, 7.0], [9.627168, 12.969247, 8.237844], [9.627168, 12.969247, 10.748834], [11.002478, 14.821996, 12.42927], [11.919351, 12.704568, 13.744168], [8.251858, 11.116497, 7.0], [23.380265, 11.381176, 8.237844], [23.380265, 11.381176, 10.748834], [24.755575, 13.233925, 12.42927], [8.251858, 11.116497, 13.744168], [21.463573, 10.946196, 18.734311], [17.730589, 10.227784, 18.852979], [21.790344, 8.765699, 20.567122], [19.782341, 9.420527, 17.020168], [20.656149, 5.287734, 20.567122], [4.806658, 6.699303, 17.020168], [18.648146, 5.942563, 17.020168], [18.211242, 8.00896, 20.567122], [20.219244, 7.354131, 19.923105], [20.219244, 7.354131, 17.664185], [15.241934, 13.101436, 18.734311], [11.50895, 12.383023, 18.852979], [15.568705, 10.920938, 20.567122], [13.560702, 11.575766, 17.020168], [14.43451, 7.442974, 20.567122], [16.005609, 8.854542, 17.020168], [12.426507, 8.097802, 17.020168], [11.989603, 10.164199, 20.567122], [13.997605, 9.50937, 19.923105], [13.997605, 9.50937, 17.664185], [16.486262, 6.635718, 18.734311], [12.753278, 5.917305, 18.852979], [16.813033, 4.45522, 20.567122], [14.80503, 5.110048, 17.020168], [15.678837, 0.977256, 20.567122], [17.249936, 2.388824, 17.020168], [13.670834, 1.632085, 17.020168], [13.23393, 3.698481, 20.567122], [15.241933, 3.043652, 19.923105], [15.241933, 3.043652, 17.664185], [10.264623, 8.790957, 18.734311], [6.531639, 8.072544, 18.852979], [10.591394, 6.61046, 20.567122], [8.583391, 7.265288, 17.020168], [9.457198, 3.132495, 20.567122], [11.028297, 4.544064, 17.020168], [7.449195, 3.787324, 17.020168], [7.012291, 5.85372, 20.567122], [9.020294, 5.198892, 19.923105], [9.020294, 5.198892, 17.664185], [11.50895, 2.325239, 18.734311], [7.775967, 1.606827, 18.852979], [20.546017, 15.231417, 20.567122], [9.827718, 0.79957, 17.020168], [19.411821, 11.753452, 20.567122], [20.98292, 13.165021, 17.020168], [17.403818, 12.408281, 17.020168], [16.966914, 14.474677, 20.567122], [18.974917, 13.819849, 19.923105], [18.974917, 13.819849, 17.664185], [5.287311, 4.480479, 18.734311], [18.974917, 3.762066, 18.852979], [5.614083, 2.299981, 20.567122], [3.606079, 2.954809, 17.020168], [13.190182, 13.908692, 20.567122], [6.050986, 0.233585, 17.020168], [11.182179, 14.56352, 17.020168], [2.03498, 1.543242, 20.567122], [4.042983, 0.888413, 19.923105], [4.042983, 0.888413, 17.664185], [0.31, 0.17, 18.734311], [22.707901, 14.538262, 18.852979], [9.347066, 13.076178, 20.567122], [24.759653, 13.731005, 17.020168], [8.212871, 9.598213, 20.567122], [9.78397, 11.009782, 17.020168], [6.204868, 10.253042, 17.020168], [23.188553, 12.319438, 20.567122], [7.775966, 11.664609, 19.923105], [7.775966, 11.664609, 17.664185]]}, "relaxed": {"symbols": ["Se", "In", "Se", "In", "Se", "Se", "In", "Se", "In", "Se", "Se", "In", "Se", "In", "Se", "Se", "In", "Se", "In", "Se", "Se", "In", "Se", "In", "Se", "Se", "In", "Se", "In", "Se", "Se", "In", "Se", "In", "Se", "Se", "In", "Se", "In", "Se", "Se", "In", "Se", "In", "Se", "Se", "In", "Se", "In", "Se", "Se", "In", "Se", "In", "Se", "Se", "In", "Se", "In", "Se", "Se", "In", "Se", "In", "Se", "Se", "In", "Se", "In", "Se", "Se", "In", "Se", "In", "Se", "Se", "In", "Se", "In", "Se", "Se", "In", "Se", "In", "Se", "Se", "In", "Se", "In", "Se", "Se", "In", "Se", "In", "Se", "Cd", "Cd", "Se", "Se", "Se", "Se", "Se", "Se", "P", "P", "Cd", "Cd", "Se", "Se", "Se", "Se", "Se", "Se", "P", "P", "Cd", "Cd", "Se", "Se", "Se", "Se", "Se", "Se", "P", "P", "Cd", "Cd", "Se", "Se", "Se", "Se", "Se", "Se", "P", "P", "Cd", "Cd", "Se", "Se", "Se", "Se", "Se", "Se", "P", "P", "Cd", "Cd", "Se", "Se", "Se", "Se", "Se", "Se", "P", "P", "Cd", "Cd", "Se", "Se", "Se", "Se", "Se", "Se", "P", "P"], "cell": [[17.420589, 0.0, 0.0], [8.710295, 15.086675, 0.0], [0.0, 0.0, 27.840537]], "positions": [[17.879116, 3.969931, 7.000506], [15.587753, 4.236142, 8.260319], [15.589412, 4.235007, 10.767475], [16.963689, 6.089647, 12.457916], [17.879215, 3.974601, 13.791414], [14.213923, 2.381996, 7.000134], [11.920043, 2.647011, 8.256177], [11.921292, 2.647114, 10.762149], [13.300307, 4.504612, 12.445921], [14.218023, 2.392522, 13.774323], [10.544444, 0.792741, 7.0009], [8.25209, 1.057302, 8.257248], [8.25243, 1.05679, 10.764552], [9.62739, 2.909752, 12.444212], [10.557503, 0.796157, 13.772648], [22.004371, 9.529259, 7.001215], [19.711134, 9.792806, 8.25889], [19.713866, 9.79007, 10.767631], [21.09078, 11.645206, 12.458741], [22.003505, 9.525006, 13.794994], [18.337544, 7.940206, 7.0], [16.046882, 8.206418, 8.258425], [16.043337, 8.205404, 10.767051], [17.42108, 10.057452, 12.451405], [18.333565, 7.942763, 13.792919], [14.671015, 6.352899, 7.001046], [12.379542, 6.617277, 8.257227], [12.37901, 6.619364, 10.764976], [13.750918, 8.472331, 12.456853], [14.667196, 6.363653, 13.787647], [11.001659, 4.765417, 7.001287], [8.710166, 5.028707, 8.261768], [8.709699, 5.029363, 10.766202], [10.082426, 6.886409, 12.447866], [11.00146, 4.768865, 13.762867], [7.335811, 3.176206, 7.001312], [5.042753, 3.440697, 8.256796], [5.041967, 3.439827, 10.764559], [6.413704, 5.290629, 12.449664], [7.332257, 3.164701, 13.770038], [3.666511, 1.586578, 7.000961], [1.374954, 1.853014, 8.258851], [1.377076, 1.852579, 10.768745], [2.750297, 3.703118, 12.453724], [3.668303, 1.578703, 13.78354], [0.00072, 0.000476, 7.002901], [15.128682, 0.264829, 8.258586], [15.128998, 0.266065, 10.767863], [16.51002, 2.117117, 12.458189], [0.001957, 0.002456, 13.795597], [22.464297, 13.49864, 7.00044], [20.172252, 13.762835, 8.260326], [20.170905, 13.761478, 10.767242], [12.842029, 0.529278, 12.448452], [22.469794, 13.500143, 13.789625], [18.796608, 11.910472, 7.000645], [16.505155, 12.173226, 8.258664], [16.505401, 12.176287, 10.767206], [17.881038, 14.025242, 12.454087], [18.804837, 11.906889, 13.788193], [15.127876, 10.32278, 7.000918], [12.836195, 10.58743, 8.260966], [12.837007, 10.587126, 10.768837], [14.210269, 12.439076, 12.459185], [15.128856, 10.327288, 13.788526], [11.461376, 8.735261, 7.001606], [9.168055, 8.999232, 8.256984], [9.167291, 9.000879, 10.765212], [10.541056, 10.854251, 12.454491], [11.449479, 8.739993, 13.784027], [7.792791, 7.145446, 7.001725], [5.49948, 7.411829, 8.258051], [5.498636, 7.411389, 10.766191], [6.871402, 9.267467, 12.45228], [7.782025, 7.14339, 13.773115], [4.124841, 5.558574, 7.000968], [19.253807, 5.822967, 8.260693], [19.254156, 5.824639, 10.768572], [20.629198, 7.674685, 12.461058], [4.121186, 5.547028, 13.787629], [15.586783, 14.291401, 7.001588], [13.295466, 14.556279, 8.260626], [13.293773, 14.555872, 10.768867], [5.957808, 1.31572, 12.449606], [15.595619, 14.286855, 13.788027], [11.919276, 12.705181, 7.001343], [9.626993, 12.969851, 8.259001], [9.626104, 12.968696, 10.769092], [10.999938, 14.818868, 12.4601], [11.918348, 12.703724, 13.793107], [8.251351, 11.118282, 7.000911], [23.379004, 11.381448, 8.260634], [23.379785, 11.382733, 10.768577], [24.757185, 13.237403, 12.459887], [8.246329, 11.117368, 13.785945], [21.464143, 10.945656, 19.003821], [17.730482, 10.227149, 19.118347], [21.783107, 8.756894, 20.833023], [19.786258, 9.412492, 17.298253], [3.231033, 5.301528, 20.83189], [4.802061, 6.712576, 17.31143], [18.661275, 5.947157, 17.293456], [18.222469, 8.008328, 20.82884], [20.219242, 7.356657, 20.195692], [20.218925, 7.355858, 17.937514], [15.24194, 13.10307, 19.006759], [11.509422, 12.382506, 19.119582], [15.56256, 10.911501, 20.830335], [13.563833, 11.561818, 17.295381], [14.431557, 7.455109, 20.833658], [15.998683, 8.848394, 17.300853], [12.441749, 8.097694, 17.310989], [12.003749, 10.160618, 20.830386], [14.000298, 9.509211, 20.194803], [14.001011, 9.506978, 17.936741], [16.485484, 6.634969, 19.004816], [12.755843, 5.920452, 19.129059], [16.80695, 4.445294, 20.829466], [14.809676, 5.086895, 17.294312], [15.67624, 0.986373, 20.836078], [17.231921, 2.380645, 17.301549], [13.669174, 1.627538, 17.327243], [13.248866, 3.697999, 20.835413], [15.242839, 3.040539, 20.198089], [15.239646, 3.037959, 17.942363], [10.265612, 8.790923, 19.010403], [6.530498, 8.074049, 19.124735], [10.586558, 6.602359, 20.840537], [8.604626, 7.258556, 17.320992], [9.448695, 3.144167, 20.836817], [11.019155, 4.539079, 17.337046], [7.457176, 3.809743, 17.317567], [7.02418, 5.85466, 20.83451], [9.022749, 5.201837, 20.206297], [9.023183, 5.202214, 17.956737], [11.509348, 2.32446, 19.016778], [7.774861, 1.604664, 19.127701], [11.829578, 0.131128, 20.832353], [9.815541, 0.791515, 17.329363], [19.407034, 11.760813, 20.829901], [20.960233, 13.170373, 17.291613], [17.39645, 12.421616, 17.308846], [16.978829, 14.471066, 20.838436], [18.973209, 13.816896, 20.199911], [18.967521, 13.817689, 17.944337], [5.286322, 4.482178, 19.010407], [18.976606, 3.762028, 19.121056], [5.60654, 2.289159, 20.83042], [3.609361, 2.956499, 17.311599], [13.185573, 13.919882, 20.827319], [6.031386, 0.242862, 17.296976], [11.184996, 14.579641, 17.295403], [2.044008, 1.541137, 20.832573], [4.039536, 0.889658, 20.194292], [4.038272, 0.893126, 17.938012], [0.306469, 0.169635, 19.005917], [22.709295, 14.538218, 19.123602], [9.339581, 13.066761, 20.830144], [24.765759, 13.715737, 17.295899], [8.206183, 9.60883, 20.83017], [9.782572, 11.011491, 17.30637], [6.215421, 10.262547, 17.291222], [23.200666, 12.318866, 20.827911], [7.77714, 11.664101, 20.193043], [7.778421, 11.662993, 17.934572]]}}, "run_times": ["r²SCAN+rVV10 relaxation of a free sheet in VASP, on 8×8 k-points (5 atoms): 721 s on 16 vCPUs (AMD EPYC).", "r²SCAN and HSE06 bands of a free sheet in VASP, on 12×12 k-points (5 atoms): 525 s on 16 vCPUs (Intel Xeon).", "r²SCAN bands of a free sheet with spin–orbit coupling in VASP, on 24×24 k-points (5 atoms): 746 s on 16 vCPUs (AMD EPYC).", "r²SCAN+rVV10 relaxation of a free sheet in VASP, on 5×5 k-points (10 atoms): 875 s on 16 vCPUs (AMD EPYC).", "r²SCAN and HSE06 bands of a free sheet in VASP, on 6×6 k-points (10 atoms): 151 s on 60 vCPUs (AMD EPYC).", "r²SCAN bands of a free sheet with spin–orbit coupling in VASP, on 6×6 k-points (10 atoms): 87 s on 60 vCPUs (AMD EPYC).", "r²SCAN+rVV10 search for the stack's spacing in VASP, on 2×2 k-points (165 atoms): 6,191 s on 60 vCPUs (Intel Xeon).", "r²SCAN+rVV10 relaxation of the stack in VASP, on 2×2 k-points, 2 runs (165 atoms): 6,249 to 6,924 s each on 60 vCPUs (Intel Xeon).", "r²SCAN+rVV10 energy and dipole of the stack in VASP, on 2×2 k-points (165 atoms): 6,725 s on 60 vCPUs (AMD EPYC).", "r²SCAN+rVV10 energy and dipole of the stack's lower sheet in VASP, on 2×2 k-points (95 atoms): 3,119 s on 60 vCPUs (AMD EPYC).", "r²SCAN+rVV10 energy and dipole of the stack's upper sheet in VASP, on 2×2 k-points (70 atoms): 758 s on 60 vCPUs (Intel Xeon)."]}